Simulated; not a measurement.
{"formula": "ZrTi2Fe3", "space_group": "P4/mmm", "property": "orbital make-up of the electronic states", "method": {"name": "r²SCAN, with Löwdin's projections of the states", "program": "our DFT code", "known_error": "In our tests on 61 crystals, our DFT code and VASP agreed within 0.05 eV on a centre and 1 point on a share nine times in ten, but another choice of orbitals often changes a share by 10 to 60% of itself, and typically moves a centre by 0.1 eV, or by 0.3 for an early metal's d and 0.7 for a metal's p."}, "notes": ["Our DFT code projects the states on free atoms' orbitals, made orthogonal by Löwdin's method, and our own script averages over energy, so counts and shares are approximate.", "A shell's centre is the mean energy of the middle 80% of its filled states, over all its element's atoms, and its marks are the means around their 10% and 90% points. Its count includes its share of the bonds, so a formally empty shell has one too.", "Energies are from the Fermi level, and states are counted down to −12 eV, or −17 for Zr 4d and Ti 3d. A shell may have gaps between its marks, so its centre is a mean and needn't be a level. Weight in a distant band can pull a mark far out, and the centre too.", "Densities of states are of both spins, and are converged to about 5%, except beside narrow peaks and in dips. Those at the Fermi level are averaged over about 0.1 eV, so beside a steep edge they take in its tail.", "The rest of the states lies in shells that aren't named, such as most elements' outer s, or in no orbital, as between the atoms. Most metals' empty p shells aren't projected on, so their neighbours' counts and shares take in part of that weight.", "The remaining notes are on the crystal's structure and ground state.", "r²SCAN puts the magnetic metals Cr, Fe and Co too low in energy beside many of their compounds, so one that has been made can seem unstable, most of all where that element is among its competing phases.", "r²SCAN can give a metal moments that are too large, or that the real one lacks, and can choose the wrong order."], "structure": {"cell": {"a": 3.078, "c": 9.272}, "sites": [["Zr", "1a", 0, 0, 0], ["Ti", "2g", 0, 0, 0.3387], ["Fe", "1d", 0.5, 0.5, 0.5], ["Fe", "2h", 0.5, 0.5, 0.1845]], "relaxed_in": "r²SCAN", "starting_structure": "a calculated one from the Alexandria database"}, "values": {"filled_shells": {"Zr 4d": {"electrons_per_atom": 3.2, "centre_eV": -2.19, "lower_mark_eV": -3.9, "upper_mark_eV": -0.6}, "Ti 3d": {"electrons_per_atom": 2.9, "centre_eV": -1.82, "lower_mark_eV": -3.5, "upper_mark_eV": -0.5}, "Fe 3d": {"electrons_per_atom": 6.9, "centre_eV": -2.01, "lower_mark_eV": -3.3, "upper_mark_eV": -0.5}}, "states_at_the_fermi_level_per_eV_per_atom": 0.78, "mean_states_per_eV_per_atom_in_ranges_from_the_fermi_level": {"−1.5 to 0 eV": 1.24, "−0.3 to 0 eV": 1.03, "0 to 0.3 eV": 0.65, "0 to 1.5 eV": 0.74}, "shares_at_the_fermi_level_percent": {"Fe 3d": 51, "Ti 3d": 20, "Zr 4d": 9, "the rest": 19}, "states_at_the_fermi_level_per_eV_per_atom_of_its_element": {"Zr 4d": 0.41, "Ti 3d": 0.48, "Fe 3d": 0.8}}, "ground_state": {"method": "r²SCAN", "program": "our DFT code", "energy_above_hull_meV_per_atom": 83, "magnetic_order": "ferrimagnetic"}, "notes_on_the_results": {"notes": ["Within 1.5 eV of the Fermi level the density of states, per eV and atom and averaged over about 0.1 eV, is highest (1.51) at the upper end of that range. Within 1.5 eV of the Fermi level it is lowest (0.47) at +0.65 eV."]}, "run_times": {"this_property": ["Our DFT code, r²SCAN single point with density of states (6 atoms, 576 k-points, 3,087-point k-mesh for the density of states, spin-polarised): 27 s on 16 vCPUs (AMD EPYC)."]}}